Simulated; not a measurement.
{"formula": "Nb2W5", "space_group": "R-3m", "property": "electric field gradients and quadrupole couplings", "method": {"name": "r²SCAN", "program": "dft", "known_error": "In our tests on 74 crystals, 83 quadrupole couplings of various elements lay typically 10% from the measured ones, and within 25% four times in five, though small ones can be far off."}, "notes": ["The gradients are for atoms at rest. Vzz is the tensor's principal value of largest size. A coupling is the size of eQVzz/h, for the isotope's tabulated quadrupole moment Q (Stone, IAEA, INDC(NDS)-0833, 2021). A site's number counts its element's sites in the structure's order.", "Spin–orbit coupling is left out, which can move the gradients at and beside W. In our tests it moved some heavy elements' by next to nothing, and Bi's in Bi₂Se₃ by over half.", "We haven't compared a gradient at W1, W2 and W3 with measurement, so the known error doesn't cover it."], "caution": "Some of these results are doubtful; see the notes after them.", "structure": {"cell": {"a": 4.524, "c": 19.447}, "sites": [["Nb", "6c", 0, 0, 0.2856], ["W", "3a", 0, 0, 0], ["W", "6c", 0, 0, 0.1417], ["W", "6c", 0, 0, 0.4309]], "relaxed_in": "r²SCAN", "starting_structure": "a calculated one from the Alexandria database"}, "values": {"sites": {"Nb": {"Vzz_1e21_V_per_m2": 0.08, "asymmetry": 0.0, "Vzz_axis": "along c (towards a neighbouring W)", "isotope": "93Nb", "quadrupole_coupling_size_MHz": 0.648, "highest_NQR_line_MHz": 0.108}, "W1": {"Vzz_1e21_V_per_m2": -6.38, "asymmetry": 0.0}, "W2": {"Vzz_1e21_V_per_m2": 3.04, "asymmetry": 0.0}, "W3": {"Vzz_1e21_V_per_m2": -0.24, "asymmetry": 0.0}}}, "ground_state": {"method": "r²SCAN", "program": "dft", "energy_above_hull_meV_per_atom": 7, "magnetic_order": "none"}, "notes_on_the_results": {"notes": ["At Nb, a coarser mesh of k-points changes the gradient by 13%.", "By Löwdin's projections, Nb's d orbitals hold 4.36 electrons, and dxy + dx²−y² − (dxz + dyz)/2 − dz² is +0.02, with z along the axis of Vzz. These counts move charge from anions to cations, so they compare only between sites with like neighbours, and to about 0.03 electron. A positive imbalance makes Vzz more positive, but uneven p orbitals, which aren't counted, often outweigh it.", "At W1, W2 and W3, a coarser mesh of k-points may change the gradient by up to a quarter, or by 0.04 × 10²¹ V/m² where it is small."]}, "run_times": {"this_property": ["r²SCAN single point with electric field gradients (7 atoms, 4,000 k-points): 12 s on 16 vCPUs (AMD EPYC).", "r²SCAN single point with electric field gradients (7 atoms, 1,568 k-points): 19 s on 4 vCPUs (AMD EPYC).", "r²SCAN single point (7 atoms, 864 k-points): 35 s on 4 vCPUs (Intel Xeon).", "Together these used 6.8 vCPU-minutes."]}}